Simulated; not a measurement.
{"formula": "Hf2Fe12P7", "space_group": "P-6", "property": "magnetocrystalline anisotropy and orbital moments", "method": {"name": "r²SCAN with spin–orbit coupling, in the projected form, by second variation, summed by tetrahedra, without the spins' canting", "program": "dft", "known_error": "On 20 ferromagnetic metals in our tests, given their measured structures and orders, it had the measured easy direction for 16 and the anisotropy constant within a factor of two for 10, but another order can reverse its sign. r²SCAN has no unique form for spins that can tilt. On 60 random magnets with small cells, in the DFT code but with smearing, older PAW data and coarser k-meshes, the spin–orbit part in its multicollinear form, which we trust less, differed from the projected form's by a median of 21%, and had the other sign for 6."}, "notes": ["With so heavy an element, second variation can be a third off a self-consistent result.", "The anisotropy is for 0 K, and includes the dipolar energy. We haven't tested the orbital moments against measurements.", "The remaining notes are on the crystal's structure and ground state.", "r²SCAN puts the magnetic metals Cr, Fe and Co too low in energy beside many of their compounds, so one that has been made can seem unstable, most of all where that element is among its competing phases.", "r²SCAN can give a metal moments that are too large, or that the real one lacks, and can choose the wrong order."], "caution": "The crystal's structure or ground state is in some doubt; see the notes after the results.", "structure": {"cell": {"a": 8.82, "c": 3.616}, "sites": [["Hf", "1a", 0, 0, 0], ["Hf", "1d", "1/3", "2/3", 0.5], ["Fe", "3j", 0.0934, 0.3938, 0], ["Fe", "3j", 0.3848, 0.2113, 0], ["Fe", "3k", 0.0522, 0.7694, 0.5], ["Fe", "3k", 0.5448, 0.1164, 0.5], ["P", "1e", "2/3", "1/3", 0], ["P", "3j", 0.0857, 0.6364, 0], ["P", "3k", 0.2562, 0.043, 0.5]], "relaxed_in": "r²SCAN", "starting_structure": "a calculated one from the Materials Cloud three-dimensional crystals database, as copied in the data set Massive Atomic Diversity"}, "values": {"anisotropy_constant_MJ_per_m3": 0.28, "anisotropy_energy_meV_per_magnetic_atom": 0.048, "easy_axis": "c", "direction_is_clear_of_the_k_point_error": true, "orbital_moments_μB": {"spins along c": {"Hf2": -0.009, "Fe1": 0.031, "Fe2": 0.038, "Fe3": 0.017, "Fe4": 0.047}, "spins along a": {"Hf2": -0.006, "Fe1": 0.031, "Fe2": 0.036, "Fe3": 0.008, "Fe4": 0.048}}}, "ground_state": {"method": "r²SCAN", "program": "dft", "energy_above_hull_meV_per_atom": 8, "magnetic_order": "ferrimagnetic", "kind_of_order_is_decided_in_this_method": false}, "notes_on_the_results": {"notes": ["In the calculated order, spins are parallel out to 2.40 Å, and opposed in all of the Fe2–Fe4 pairs at 2.67 Å and in all of the Fe1–Fe4 pairs at 2.71 Å. That leaves out the Fe atoms with smaller moments. An element's sites are numbered as they come in the structure. The real crystal's pattern can be another.", "Spin–orbit coupling is added to the collinear state by second variation. In r²SCAN the spin moments within atomic spheres are Hf2 −0.05, Fe1 0.90, Fe2 1.30, Fe3 0.22, Fe4 −2.32, P2 −0.03 μB.", "The easy axis is c. Spins at right angles to it, along a, cost 0.048 meV per magnetic atom more, so K = 0.284 MJ/m³, to within about 0.051 from the k-points and how they are summed.", "In meV per magnetic atom, the energy along a less that along c is made of +0.0358 from spin–orbit coupling in second variation with smearing, +0.0173 from removing the smearing and −0.0051 from the dipolar fields between the atoms (without a sample's shape). Half the change in each element's spin–orbit energy is Hf +0.0039, Fe +0.0342, P −0.0023. That splits what two elements cause together equally between them, and would add up to the first part if second order were exact.", "Orbital moments are means over a site's atoms, projected on orthogonalised (Löwdin) atomic orbitals, in second variation, and positive where parallel to the atom's spin.", "The dipolar part is summed over the spin density of the run without spin–orbit coupling. It leaves out each atom's field on itself, taking an atom to be all the points that lie nearest to it. With touching spheres as the atoms, it would be −0.004 meV per magnetic atom, in place of −0.005.", "In its projected form, r²SCAN sees the spin density only along the direction that is being tested, so a tilt of the spins away from that direction has no exchange field. Symmetry lets the spins cant when they lie along some of these directions. The projected form leaves out the energy of that canting, which can exceed the whole anisotropy, and reverse its sign.", "The finest k-mesh has 2,000 points. The directions' energies are summed on it by tetrahedra, which have no smearing but converge more slowly with the k-mesh. The density, the spin and orbital moments and the elements' shares have a Gaussian smearing of 0.1 eV. The PAW data and the cutoff, of 561 eV, are the defaults of the DFT code.", "The remaining notes are on the crystal's structure and ground state.", "The magnetic order is undecided, since the lowest states are too close to rank with confidence."]}, "run_times": {"this_property": ["r²SCAN single point (21 atoms, 250 k-points, spin-polarised): 1.7 min on 8 vCPUs (Intel Xeon).", "NumPy and SciPy, dipolar sum over the spin density: 13 s on 8 vCPUs (Intel Xeon).", "r²SCAN single point with force-theorem magnetic anisotropy, continued from the converged state (21 atoms, 250 k-points, 2,000-point k-mesh for the non-self-consistent bands, spin-polarised): 10 min on 8 vCPUs (Intel Xeon).", "Together these used 95 vCPU-minutes."]}}